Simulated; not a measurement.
{"formula": "ZnS", "space_group": "P6_3mc", "property": "the band gap in LAK, TASK, mTASK or HLE17, semilocal stand-ins for a hybrid", "method": {"name": "a meta-GGA made for gaps, starting from the crystal as relaxed in r²SCAN", "program": "VASP 6.6.1", "settings": {"functional": "TASK"}, "run_in": "TASK", "in_general": "Each meta-GGA is self-consistent on the ground state's structure and magnetic order, without spin–orbit coupling. In our tests against measured gaps, mean errors for s–p semiconductors and wide-gap insulators were: TASK +0.1 and −0.5 eV, mTASK +0.4 and +0.5, LAK −0.2 and −2.4, HLE17 −0.3 and −1.7, and r²SCAN −0.6 and −2.5. All were low for oxides with empty d shells, and TASK averaged −0.7 in oxides and fluorides. VASP gives the levels, and our own scripts find the band edges. Any check in GPAW calls Libxc through a wrapper of our own for LAK and HLE17, and makes some of its PAW files afresh."}, "structure": {"cell": {"a": 3.806, "c": 6.245}, "sites": [["Zn", "2b", "1/3", "2/3", 0], ["S", "2b", "1/3", "2/3", 0.3743]], "relaxed_in": "r²SCAN", "starting_structure": "a measured one from the Crystallography Open Database"}, "values": {"band_gap_in_TASK_in_eV": 3.93, "excess_of_the_least_direct_gap_over_the_band_gap_in_TASK_in_eV": 0}, "notes_on_the_results": {"notes": ["Band gap in TASK, by VASP, on the structure that r²SCAN gave: 3.93 eV, direct, at Γ.", "Band gap in r²SCAN itself, by our DFT code in the ground state: 2.78 eV, direct, at Γ."]}, "run_times": {"this_calculation": ["VASP, TASK ground state and band-edge search (4 atoms, 144 k-points): 60 s on 16 vCPUs (AMD EPYC)."]}}